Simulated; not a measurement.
{"formula": "YMgAu2Al2", "space_group": "P-3m1", "property": "electric field gradients and quadrupole couplings", "method": {"name": "r²SCAN", "program": "dft", "known_error": "These runs use's own PAW data, which differ from the ground state's."}, "notes": ["The gradients are for atoms at rest. Vzz is the tensor's principal value of largest size. A coupling is the size of eQVzz/h, for the isotope's tabulated quadrupole moment Q (Stone, IAEA, INDC(NDS)-0833, 2021).", "Spin–orbit coupling is left out, which can move the gradients at and beside Au. In our tests it moved some heavy elements' by next to nothing, and Bi's in Bi₂Se₃ by over half."], "caution": "Some of these results are doubtful; see the notes after them.", "values": {"sites": {"Y": {"Vzz_1e21_V_per_m2": -2.84, "asymmetry": 0.0}, "Mg": {"Vzz_1e21_V_per_m2": -0.05, "asymmetry": 0.0, "isotope": "25Mg", "quadrupole_coupling_size_MHz": 0.229, "highest_NQR_line_MHz": 0.069}, "Au": {"Vzz_1e21_V_per_m2": 19.0, "asymmetry": 0.0, "Vzz_axis": "along c", "isotope": "197Au", "quadrupole_coupling_size_MHz": 251, "highest_NQR_line_MHz": 126}, "Al": {"Vzz_1e21_V_per_m2": 3.12, "asymmetry": 0.0, "isotope": "27Al", "quadrupole_coupling_size_MHz": 11.1, "highest_NQR_line_MHz": 3.32}}}, "structure": {"cell": {"a": 4.424, "c": 6.861}, "sites": [["Y", "1a", 0, 0, 0], ["Mg", "1b", 0, 0, 0.5], ["Au", "2d", "1/3", "2/3", 0.2804], ["Al", "2d", "1/3", "2/3", 0.7038]], "relaxed_in": "r²SCAN", "starting_structure": "a calculated one from the Alexandria database"}, "ground_state": {"method": "r²SCAN", "program": "dft", "energy_above_hull_meV_per_atom": 21, "magnetic_order": "none"}, "notes_on_the_results": {"notes": ["By Löwdin's projections in the DFT code, Au's d orbitals hold 9.59 electrons, and dxy + dx²−y² − (dxz + dyz)/2 − dz² is −0.04, with z along the axis of Vzz. These counts move charge from anions to cations, so they compare only between sites with like neighbours, and to about 0.03 electron. A positive imbalance makes Vzz more positive, but uneven p orbitals, which aren't counted, often outweigh it.", "The gradient at Au is less sure than the known error says. Those of linear gold(I) were 11 to 38% too small, and those of square-planar gold(III) up to 1.9 mm/s off, most of all where the measured one is near zero.", "At Y, Mg and Al, a coarser mesh of k-points may change the gradient by up to a quarter, or by 0.04 × 10²¹ V/m² where it is small."]}, "run_times": {"this_property": ["r²SCAN single point with electric field gradients (6 atoms, 3,600 k-points): 40 s on 4 vCPUs (Intel Xeon).", "r²SCAN single point with electric field gradients on a coarser k-mesh as a check (6 atoms, 2,250 k-points): 56 s on 4 vCPUs (Intel Xeon).", "r²SCAN single point (6 atoms, 847 k-points): 11 s on 4 vCPUs (AMD EPYC).", "Together these used 7.1 vCPU-minutes."]}}